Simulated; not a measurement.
{"formula": "MgZrCdTl", "space_group": "Pmmm", "property": "plasma frequency and Fermi velocity", "method": {"name": "r²SCAN", "program": "The DFT code and BoltzTraP2 26.3.1", "known_error": "In our tests on 28 metals, its plasma frequencies missed the measured ones by 13% in the median and were mostly too high, most of all in the magnets Fe and FeSn, at 1.7 and 2.6 times the measured."}, "notes": ["BoltzTraP2 interpolated the bands from 396 irreducible k-points. The sums over the Fermi surface are at 300 K, without spin–orbit coupling. The plasma frequency is Drude's, unscreened. All electrons are taken to have one mean free path λ, which isn't calculated. Correlations that make electrons heavier are left out."], "structure": {"cell": {"a": 4.292, "b": 4.424, "c": 4.535}, "sites": [["Mg", "1a", 0, 0, 0], ["Zr", "1g", 0, 0.5, 0.5], ["Cd", "1f", 0.5, 0.5, 0], ["Tl", "1d", 0.5, 0, 0.5]], "relaxed_in": "r²SCAN", "starting_structure": "a calculated one from the Alexandria database"}, "values": {"plasma_frequency_eV": 4.13, "rms_fermi_velocity_1e5_m_per_s": 6.07, "resistivity_times_mean_free_path_1e-16_ohm_m2": 19.1, "lowest_plasma_frequency_eV": 4.09, "highest_plasma_frequency_eV": 4.16, "resistivity_times_mean_free_path_along_best_axis_1e-16_ohm_m2": 17.8, "resistivity_times_mean_free_path_along_worst_axis_1e-16_ohm_m2": 20.5}, "ground_state": {"method": "r²SCAN", "program": "dft", "energy_above_hull_meV_per_atom": 0, "magnetic_order": "none"}, "notes_on_the_results": {"notes": ["The plasma frequency is 4.16 eV along a, 4.12 along b and 4.09 along c, with a root mean square of 4.13. On their own k-mesh, these sums have 0.38 states per eV and atom at the Fermi level.", "The resistivity times λ is 17.8 × 10⁻¹⁶ Ω m² along c, 19.1 along b and 20.5 along a, with a harmonic mean of 19.1."]}, "run_times": {"this_property": ["r²SCAN single point with band energies, 3 runs (4 atoms, 504 k-points): from 7 s (bands at 164 k-points) to 7 s (bands at 320 k-points) on 4 vCPUs (AMD EPYC), summing to 21 s.", "BoltzTraP2, band interpolation and Boltzmann transport, 2 runs (4 atoms, 4 bands): 8 s (164 irreducible k-points) and 8 s (396 irreducible k-points) on 4 vCPUs (AMD EPYC).", "Together these used 2.5 vCPU-minutes."]}}